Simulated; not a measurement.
{"material": "amorphous SiTe", "nominal_atomic_percent": {"Si": 50.0, "Te": 50.0}, "how_its_cells_were_made": "A learned potential (a NEP) cooled 6 melts of about 100 atoms (starting temperature 1200 K) at 0.7 K/ps, under 0.3 GPa, and another, PET-MAD, annealed them. VASP, in r²SCAN+rVV10 without spin, then relaxed each glass's atoms and volume at 0 K. The melts were cooled under a load, which was chosen to bring six trial glasses near their measured densities. So fast a quench leaves more disorder than a real glass has, and the composition may really crystallise or unmix.", "cell": "Number 3 of 6. One cell's values scatter about the glass's.", "atoms_in_the_cell": {"Si": 50, "Te": 50}, "structure": {"method": "A learned potential's quench, last relaxed in r²SCAN+rVV10 by our DFT code.", "cubic_cell_side_angstrom": 14.684, "positions_angstrom": {"Si": [[7.27, 8.12, 0.16], [4.78, 4.7, 12.62], [1.95, 10.91, 12.33], [10.15, 8.48, 2.27], [5.92, 12.81, 8.85], [5.17, 10.63, 8.28], [14.2, 13.58, 4.3], [8.71, 0.55, 7.87], [1.21, 9.18, 7.51], [8.39, 4.51, 13.36], [5.61, 9.44, 10.32], [1.72, 8.95, 11.03], [5.65, 10.31, 12.51], [4.7, 14.53, 9.85], [0.01, 9.73, 5.52], [7.18, 2.73, 14.45], [10.25, 4.85, 9.47], [6.07, 1.59, 10.72], [6.36, 0.51, 5.44], [10.13, 6.2, 1.97], [4.36, 1.61, 6.22], [3.33, 13.86, 11.66], [1.82, 6.9, 7.58], [7.74, 10.07, 13.57], [10.34, 7.62, 13.29], [6.44, 10.11, 6.26], [7.3, 10.95, 2.73], [4.02, 11.95, 12.91], [10.13, 4.28, 11.78], [1.6, 12.5, 0.71], [13.6, 5.93, 5.56], [12.41, 5.58, 2.07], [5.16, 4.03, 3.56], [2.58, 1.37, 4.66], [13.05, 4.39, 0.16], [13.08, 5.49, 7.85], [7.84, 8.76, 2.34], [3.8, 7.97, 10.42], [8.88, 6.37, 14.65], [8.15, 2.09, 9.61], [12.78, 0.5, 1.02], [3.61, 6.74, 12.44], [9.9, 12.13, 9.42], [7.07, 7.16, 3.86], [0.85, 14.42, 14.3], [8.15, 11.71, 6.25], [9.33, 9.37, 11.96], [7.17, 13.66, 7.09], [1.26, 12.58, 3.06], [13.26, 8.05, 4.57]], "Te": [[6.63, 0.72, 13.03], [4.13, 12.49, 0.67], [9.96, 10.52, 7.53], [7.87, 12.07, 0.46], [10.97, 14.21, 8.46], [13.18, 14.0, 13.5], [8.57, 1.76, 5.63], [12.08, 3.29, 8.63], [14.4, 9.49, 9.53], [7.74, 12.68, 10.66], [10.12, 1.8, 11.27], [2.56, 1.12, 13.08], [12.14, 5.69, 12.61], [11.16, 11.06, 11.35], [4.22, 6.73, 8.26], [11.31, 2.54, 0.47], [1.15, 7.05, 12.68], [13.63, 11.94, 6.2], [11.17, 9.46, 4.33], [3.02, 0.65, 8.16], [0.42, 1.1, 1.71], [0.68, 4.1, 14.32], [14.07, 7.48, 2.24], [4.15, 3.27, 10.62], [3.26, 13.65, 4.22], [7.58, 7.84, 6.24], [4.66, 6.63, 3.41], [1.53, 10.1, 3.56], [11.99, 13.88, 3.05], [2.81, 11.17, 7.6], [8.22, 1.6, 1.79], [8.66, 5.17, 3.74], [4.98, 4.01, 6.24], [2.68, 3.24, 3.03], [8.96, 12.33, 3.96], [6.88, 5.79, 11.81], [0.19, 1.03, 5.56], [12.64, 4.09, 4.1], [8.03, 4.35, 8.45], [5.15, 10.62, 4.12], [1.46, 5.91, 5.31], [0.51, 5.47, 9.18], [11.3, 9.37, 0.16], [11.23, 7.05, 8.69], [0.69, 10.36, 14.44], [7.99, 8.59, 9.92], [4.7, 8.38, 14.22], [5.08, 4.01, 0.36], [5.89, 0.29, 2.9], [1.12, 12.84, 10.91]]}}, "density": {"method": "The volume that VASP's r²SCAN+rVV10 gave after the learned potential's quench.", "known_error": "It was about 4% under the measured density in 32 chalcogenide glasses and films.", "g_per_cm3": 4.08}, "thermal_conductivity": {"method": "Calculated by the harmonic theory of Allen and Feldman, in r²SCAN+rVV10 without spin, by our plane-wave PAW DFT code. That relaxed the cell's atoms again at its volume, to 0.003 eV/Å, and found its force constants by perturbation theory, at 300 eV and Γ. They were interpolated to 4×4×4 wavevectors, with the long-ranged forces of the Born charges. A mode's diffusivity sums its couplings to the others by the heat flux, and we gave that sum's delta function a Gaussian's standard deviation of 0.49 meV, which is four spacings of the lower half of the modes. The modes have Bose–Einstein statistics, and the structure is frozen at every temperature. Anharmonicity, the long free paths of sound waves, any electrons' heat and a film's interfaces are left out.", "known_error": "It usually reads low, and it failed its check on changes. For about 35 chalcogenide glasses and films at room temperature, it gave a median of about 0.75 of the measured value, and 0.6 to 1.15 for eight in ten. Most bulk selenides read about 0.7, as did Ge₂Sb₂Te₅, the best-measured film, while one laboratory's films and two Te-rich glasses mostly read high. It followed the changes among bulk Ge–Ga–Se glasses, but among like tellurides it did worse than assuming none. Other temperatures are unchecked, and many such glasses soften or crystallise below 600 K.", "at_300_k_w_per_m_k": 0.14, "along_x_y_and_z_at_300_k_w_per_m_k": [0.113, 0.14, 0.167], "by_temperature_w_per_m_k": {"100 K": 0.121, "150 K": 0.13, "200 K": 0.135, "250 K": 0.138, "300 K": 0.14, "400 K": 0.142, "500 K": 0.143, "600 K": 0.144}}, "dielectric_response": {"method": "Perturbation theory in r²SCAN+rVV10 by our DFT code, on one shifted k-point, with the ions' part from the harmonic modes at Γ. One soft mode can dominate that part in a cell.", "known_error": "These weren't checked against measurements, and defect levels in a quenched cell's gap can inflate them. In 99 chalcogenide cells the electronic constant was a median 6% above that of a method in VASP, and the static one 9%.", "electronic_dielectric_constant": 9.77, "static_dielectric_constant": 12.0, "mean_born_charges_e": {"Si": 1.03, "Te": -1.03}}, "run_times": ["r²SCAN+rVV10 relaxation, perturbation theory with a field and Allen–Feldman sums in our DFT code (100 atoms): 786 s on 16 vCPUs (AMD EPYC)."]}